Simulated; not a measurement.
{"formula": "ZrTi3Fe4", "space_group": "P4/mmm", "property": "optical response and colour of a metal", "method": {"name": "r²SCAN", "program": "dft", "known_error": "In our tests on 21 metals, its reflectance near 633 nm missed the measured one by 4 percentage points in the median, but by 19 to 28 in copper, TiN and AuAl₂, and in an earlier test by 38 in VN."}, "notes": ["The spectrum is that of independent particles, without local fields or spin–orbit coupling. The free electrons' damping isn't calculated, but taken as 0.1 eV. The transitions between bands are smeared by 0.1 eV, and their lifetimes, which would smooth peaks and dips, are left out.", "A reflectance is a flat surface's at normal incidence, and the colour is that of its mirror reflection in daylight. They and ε are means over polarisations. The film is free-standing and has that mean ε, and the sunlight is AM1.5G. The sphere is far smaller than the wavelength, and a value for a range is a mean over photon energy. The dip is the lowest clear local minimum from 390 to 750 nm, and its place is only rough.", "These are the figures of the magnetic order that is given, and can change much with that order. The plasma energy and colour can be far off if the moments are false.", "The lowest plasmon is taken as the first energy at which ε₁ rises through zero with an ε₂ under 2, or under 5 if that zero is sharp. The strongest peak of energy loss can lie far higher. Over 8 eV ε₁ often grazes zero, so the plasmon can be many eV wide, and another zero could have counted. Its energy hasn't been tested against measurement.", "The remaining notes are on the crystal's structure and ground state.", "r²SCAN puts the magnetic metals Cr, Fe and Co too low in energy beside many of their compounds, so one that has been made can seem unstable, most of all where that element is among its competing phases.", "r²SCAN can give a metal moments that are too large, or that the real one lacks, and can choose the wrong order."], "values": {"unscreened_plasma_energy_of_free_electrons_eV": 5.46, "least_unscreened_plasma_energy_over_polarisations_eV": 5.4, "polarisation_of_plasmon_and_onset": "none, as they are those of the mean ε", "lowest_plasmon_eV": 9.8, "interband_onset_eV": null, "reflectance_percent": {"450 nm": 49, "550 nm": 49, "633 nm": 50, "650 nm": 50}, "permittivity_at_633_nm": {"ε1": 3.2, "ε2": 19}, "dip_in_reflectance": {"wavelength_nm": 500, "reflectance_percent": 47}, "interband_ε2": {"0.5 eV": 38, "0.75 eV": 29, "1 eV": 21, "1.25 eV": 20, "1.5 eV": 19, "2 eV": 18, "3 eV": 19, "5 eV": 9.0}, "colour_CIELAB": {"L*": 76, "a*": 2, "b*": 0, "C*": 2}, "sunlight_absorbed_by_an_opaque_piece_percent": 43, "daylight_through_a_10_nm_film_percent": 25, "width_of_hyperbolic_range_eV": 0.0, "absorption_of_a_small_sphere_in_water_um2_per_um3": {"400 to 700 nm": 12, "700 to 1350 nm": 6.5}, "mean_interband_ε2_from_800_to_2500_nm": 25}, "structure": {"cell": {"a": 4.333, "c": 6.126}, "sites": [["Zr", "1a", 0, 0, 0], ["Ti", "1b", 0, 0, 0.5], ["Ti", "1c", 0.5, 0.5, 0], ["Ti", "1d", 0.5, 0.5, 0.5], ["Fe", "4i", 0, 0.5, 0.2596]], "relaxed_in": "r²SCAN", "starting_structure": "a calculated one from the Alexandria database"}, "ground_state": {"method": "r²SCAN", "program": "dft", "energy_above_hull_meV_per_atom": 76, "magnetic_order": "ferrimagnetic"}, "notes_on_the_results": {"notes": ["The free electrons' plasma energy is 5.46 eV (5.5 across c and 5.4 along c). The mean ε₁ first rises through zero at 1.58 eV, but with an ε₂ of 20 that is too damped to count as a plasmon. The lowest zero that is sharp, or has little loss, is the plasmon at 9.80 eV.", "The mean ε₂ of the transitions between bands is already over 1 at 0.3 eV, the lowest energy that is looked at, so no onset is given. A clear window, in which it stays under 1 just above the plasmon, is looked for only where the plasmon lies under 5 eV.", "At 633 nm, depending on the polarisation, it reflects 49% across c and 52% along c, a contrast of 3 points.", "The absorption of a small sphere of it in water has no strong, clear peak between 0.5 and 5 eV, but rises to 52 μm² per μm³ by 5 eV. The sphere's plasmon needs ε₁ near −3.5 and a small ε₂.", "From 1.50 eV to 1.61 eV, ε₁ is negative for one polarisation and positive for another. But to count as hyperbolic it has to be larger in size than ε₂ in both, and no such range is 0.05 eV wide. Within that stretch it comes nearest at 1.56 eV, where ε is −0.69 + 19i across c and 0.72 + 21i along c."]}, "run_times": {"this_property": ["r²SCAN single point with independent-particle optics (8 atoms, 768 k-points, 384-point k-mesh for the optics, 136 bands, k·p interpolation between the k-points, spin-polarised): 2.7 min on 4 vCPUs (AMD EPYC)."]}}